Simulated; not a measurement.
{"formula": "LaPtAu", "space_group": "Imm2", "property": "optical response and colour of a metal", "method": {"name": "r²SCAN", "program": "dft", "known_error": "In our tests on 21 metals, its reflectance near 633 nm missed the measured one by 4 percentage points in the median, but by 19 to 28 in copper, TiN and AuAl₂, and in an earlier test by 38 in VN."}, "notes": ["The spectrum is that of independent particles, without local fields or spin–orbit coupling. The free electrons' damping isn't calculated, but taken as 0.1 eV. The transitions between bands are smeared by 0.1 eV, and their lifetimes, which would smooth peaks and dips, are left out.", "A reflectance is a flat surface's at normal incidence, and the colour is that of its mirror reflection in daylight. They and ε are means over polarisations. The film is free-standing and has that mean ε, and the sunlight is AM1.5G. The sphere is far smaller than the wavelength, and a value for a range is a mean over photon energy. The dip is the lowest clear local minimum from 390 to 750 nm, and its place is only rough.", "r²SCAN puts the filled d bands of Au too high, so any transitions from them begin too low, in a true metal by some tenths of an eV. r²SCAN misplaces the f levels of La, so the transitions from or to them are unreliable.", "The lowest plasmon is taken as the first energy at which ε₁ rises through zero with an ε₂ under 2, or under 5 if that zero is sharp. The strongest peak of energy loss can lie far higher. Over 8 eV ε₁ often grazes zero, so the plasmon can be many eV wide, and another zero could have counted. Its energy hasn't been tested against measurement."], "caution": "The crystal's structure or ground state is in some doubt; see the notes after the results.", "values": {"unscreened_plasma_energy_of_free_electrons_eV": 3.68, "least_unscreened_plasma_energy_over_polarisations_eV": 3.36, "polarisation_of_plasmon_and_onset": "along a", "lowest_plasmon_eV": 11.77, "interband_onset_eV": null, "reflectance_percent": {"450 nm": 45, "550 nm": 42, "633 nm": 41, "650 nm": 41}, "permittivity_at_633_nm": {"ε1": 4.3, "ε2": 12}, "dip_in_reflectance": {"wavelength_nm": 620, "reflectance_percent": 40}, "interband_ε2": {"0.5 eV": 71, "0.75 eV": 38, "1 eV": 22, "1.25 eV": 16, "1.5 eV": 14, "2 eV": 12, "3 eV": 16, "5 eV": 8.1}, "colour_CIELAB": {"L*": 71, "a*": 1, "b*": -4, "C*": 4}, "sunlight_absorbed_by_an_opaque_piece_percent": 48, "daylight_through_a_10_nm_film_percent": 33, "width_of_hyperbolic_range_eV": 0.0, "absorption_of_a_small_sphere_in_water_um2_per_um3": {"400 to 700 nm": 14, "700 to 1350 nm": 8.2}, "mean_interband_ε2_from_800_to_2500_nm": 29}, "structure": {"cell": {"a": 4.245, "b": 7.481, "c": 8.832}, "sites": [["La", "2a", 0, 0, 0], ["La", "2b", 0, 0.5, 0.0689], ["Pt", "4d", 0, 0.2257, 0.4089], ["Au", "4d", 0, 0.2924, 0.7125]], "relaxed_in": "r²SCAN", "starting_structure": "a calculated one from the Alexandria database"}, "ground_state": {"method": "r²SCAN", "program": "dft", "energy_above_hull_meV_per_atom": 47, "magnetic_order": "none"}, "notes_on_the_results": {"notes": ["The free electrons' plasma energy is 3.68 eV (4.0 along a, 3.4 along b and 3.7 along c). The plasmon is given for light polarised along a, where the crystal conducts best. That polarisation's ε₁ first rises through zero at 1.73 eV, but with an ε₂ of 12 that is too damped to count as a plasmon. The lowest zero that is sharp, or has little loss, is the plasmon at 11.77 eV.", "Up to 8 eV, the mean ε₂ of the transitions between bands has a local peak of 16 at 2.9 eV. For light polarised along a, the ε₂ of the transitions between bands is already over 1 at 0.3 eV, the lowest energy that is looked at, so no onset is given. A clear window, in which it stays under 1 just above the plasmon, is looked for only where the plasmon lies under 5 eV.", "At 633 nm, depending on the polarisation, it reflects 39% along a, 40% along b and 42% along c, a contrast of 3 points.", "The absorption of a small sphere of it in water has no strong, clear peak between 0.5 and 5 eV, but rises to 63 μm² per μm³ by 5 eV. The sphere's plasmon needs ε₁ near −3.5 and a small ε₂.", "From 3.21 eV to 4.00 eV, ε₁ is negative for one polarisation and positive for another, and that is the widest of several such stretches. But to count as hyperbolic it has to be larger in size than ε₂ in both, and no such range is 0.05 eV wide. Within that stretch it comes nearest at 3.60 eV, where ε is −2.7 + 14i along a, 2.2 + 12i along b and −0.07 + 12i along c.", "The remaining notes are on the crystal's structure and ground state.", "The crystal lies 47 meV per atom above another structure of this formula, one from our own calculations in space group Pnma."]}, "run_times": {"this_property": ["r²SCAN single point with independent-particle optics (6 atoms, 500 k-points, 250-point k-mesh for the optics, 124 bands, k·p interpolation between the k-points): 1.9 min on 4 vCPUs (Intel Xeon)."]}}